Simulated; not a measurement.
{"formula": "Al2SiO4F2", "space_group": "Pnma", "property": "vacancy", "of": {"defect": "Si vacancy", "charge": 0}, "method": {"name": "r²SCAN supercell, relaxed in a fixed cell", "program": "dft", "known_error": "In 25 pure metals the vacancy's energy was 0.3 eV from the measured one on average and up to 1.1 eV off, and five vacancies other than O's in compounds with a gap were 0.2 to 1.1 eV too low; no alloy or metallic compound was checked, and of magnetic compounds only two oxides, whose O vacancies were 0.3 and 0.9 eV too high."}, "notes": ["It is in a supercell of 108 atoms that repeats every 9.6 Å.", "In the compound the chemical potential of Si is at most its element's, and wherever it is lower, the vacancy costs less by as much.", "Only the neutral defect was calculated, though in a crystal with a gap a charged one may cost less.", "The remaining notes are on the crystal's structure and ground state.", "The gap in r²SCAN is typically 20 to 30% too narrow, by our tests."], "caution": "Some of these results are doubtful; see the notes after them.", "structure": {"cell": {"a": 8.796, "b": 8.392, "c": 4.652}, "sites": [["Al", "8d", 0.1306, 0.0829, 0.0966], ["Si", "4c", 0.4402, 0.25, 0.8976], ["O", "4c", 0.0317, 0.25, 0.296], ["O", "4c", 0.2559, 0.25, 0.9578], ["O", "8d", 0.0108, 0.5922, 0.2107], ["F", "8d", 0.2476, 0.5569, 0.9023]], "relaxed_in": "r²SCAN", "starting_structure": "a measured one from the Crystallography Open Database"}, "values": {"formation_energy_with_its_atom_put_in_its_element_eV": 15.61, "the_same_with_no_atom_moved_eV": 16.13, "element_as": "Si (space group Fd-3m)", "change_of_net_moment_muB": 2.0}, "ground_state": {"method": "r²SCAN", "program": "dft", "energy_above_hull_meV_per_atom": 0, "magnetic_order": "none"}, "notes_on_the_results": {"notes": ["Relaxing moves the nearest atoms: 4 O by between 1.12 Å inwards and 0.25 Å outwards. That counts only the distance from the site, and the whole move is up to 1.56 Å. The distances that shorten by 0.4 Å or more, to under 3.6 Å, are 1 O–O from 2.68 to 1.34 Å, 1 Al–O from 4.22 to 2.93 Å, 1 Al–O from 4.07 to 2.94 Å, 2 O–O from 2.68 to 2.18 Å, 1 Al–O from 3.83 to 3.23 Å, 1 Al–O from 4.07 to 3.28 Å and 6 more, which may include new bonds.", "The crystal's gap in r²SCAN is 6.93 eV, and the vacancy leaves 4.0 electrons in it, about 0.6 eV above the valence band, and 4.0 electrons in it, about 1.1 eV above the valence band, and 2.0 empty states in it, about 3.1 eV above the valence band, and 2.0 empty states in it, about 6.2 eV above the valence band.", "Many real oxides, nitrides and halides trap a hole on one or two anions beside a cation's vacancy, and a functional without exact exchange tends to spread it. So such a vacancy's empty levels may lie much deeper in the gap, and nothing here shows that it is a shallow acceptor.", "A learned potential (PET-OMat) gave DFT its first guess. It also pushed the atoms around this vacancy to look for other minima, and the lowest that it reached in that way led DFT to a higher form. Nine further starting structures for DFT had a new bond or two between the vacancy's anions, or one anion moved into the empty site. Those gave no clearly lower form. Each guess in which two O had paired was also relaxed with spin on them from its first step. That gave the lowest form. Such a search can miss a still lower form. Also relaxed: the same site from its first guess, 0.07 eV higher (its largest move is O's 0.22 Å); the same site from a starting structure with an anion in the empty site, 0.23 eV higher (its largest move is O's 1.61 Å, its shortest new contact is O–O at 1.44 Å and its highest filled level lies about 2.3 eV above the valence band); the same site from a starting structure with an anion in the empty site, 0.30 eV higher (its largest move is O's 1.62 Å, its shortest new contact is O–O at 1.45 Å and its highest filled level lies about 2.4 eV above the valence band); the same site from a pushed guess, 0.38 eV higher; the same site from a starting structure with an anion in the empty site, 0.42 eV higher; the same site from a starting structure with bonded anions, 2.45 eV higher. Part of that comparison is only on the relaxation's coarser k-points."]}, "run_times": {"this_property": ["The learned potential PET-OMat, relaxations of a supercell with a vacancy (107 atoms, 1 defect position): 1.9 min on 16 vCPUs (AMD EPYC).", "r²SCAN relaxation in a fixed cell, 12 runs (107 atoms, 8 k-points): from 48 s (spin-polarised, 5 steps) to 2.5 min (11 steps) on 16 vCPUs, summing to 17 min.", "r²SCAN single point, 24 runs (107 atoms, spin-polarised): from 31 s to 2.7 min (both of those: 8 k-points) on 16 vCPUs, summing to 28 min.", "r²SCAN single point, 2 runs (36 atoms): 8 s (24 k-points) and 13 s (54 k-points) on 4 vCPUs (AMD EPYC).", "r²SCAN relaxation in a fixed cell, 3 runs (8 k-points): from 30 s (108 atoms, 5 steps) to 2.7 min (107 atoms, spin-polarised, 8 steps) on 16 vCPUs (Intel Xeon), summing to 5.5 min.", "r²SCAN single point, 5 runs (107 atoms, 8 k-points, spin-polarised): 2.9 to 6.3 min each on 4 vCPUs (Intel Xeon), summing to 20 min.", "r²SCAN single point (107 atoms, 18 k-points, spin-polarised): 1.8 min on 16 vCPUs (Intel Xeon).", "Together these used 16 vCPU-hours.", "Its runs, timed or not, include those on the perfect crystal, but not any shared ones behind its element's energy."]}}